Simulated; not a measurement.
{"material": "amorphous As₁₁Ge₁₁Se₇₈", "nominal_atomic_percent": {"As": 11.0, "Ge": 11.0, "Se": 78.0}, "how_its_cells_were_made": "A learned potential (a NEP) cooled 6 melts of about 100 atoms (starting temperature 1200 K) at 0.7 K/ps, under 0.3 GPa, and another, PET-MAD, annealed them. VASP, in r²SCAN+rVV10 without spin, then relaxed each glass's atoms and volume at 0 K. The melts were cooled under a load, which was chosen to bring six trial glasses near their measured densities. So fast a quench leaves more disorder than a real glass has, and the composition may really crystallise or unmix.", "cell": "Number 5 of 6. One cell's values scatter about the glass's.", "atoms_in_the_cell": {"As": 10, "Ge": 11, "Se": 76}, "structure": {"method": "A learned potential's quench, last relaxed in r²SCAN+rVV10 by our DFT code.", "cubic_cell_side_angstrom": 14.265, "positions_angstrom": {"As": [[9.37, 5.54, 10.58], [2.96, 8.27, 3.7], [0.37, 0.9, 4.84], [2.59, 6.61, 6.98], [6.49, 11.56, 14.06], [8.35, 4.49, 2.82], [8.91, 10.33, 1.97], [0.96, 13.83, 12.16], [1.5, 2.27, 1.25], [6.25, 6.77, 1.09]], "Ge": [[9.59, 6.92, 0.61], [4.34, 0.35, 0.65], [12.21, 12.93, 11.86], [11.53, 1.21, 2.97], [9.81, 2.62, 5.74], [7.18, 1.86, 8.22], [1.57, 2.65, 10.57], [3.31, 11.18, 1.27], [3.73, 1.42, 3.99], [4.63, 3.23, 10.4], [12.2, 6.88, 12.42]], "Se": [[0.74, 5.26, 6.23], [10.85, 11.15, 3.24], [10.29, 7.66, 11.25], [9.52, 2.22, 8.04], [5.75, 11.27, 10.47], [11.18, 2.03, 13.5], [4.85, 2.55, 5.75], [2.35, 13.35, 1.01], [12.13, 3.21, 5.73], [13.26, 5.42, 10.85], [6.27, 0.71, 6.35], [5.34, 8.84, 4.0], [6.61, 7.88, 10.93], [4.4, 6.4, 13.81], [9.75, 0.62, 4.47], [12.06, 8.21, 7.69], [5.76, 7.28, 5.76], [8.28, 11.51, 5.68], [12.57, 8.26, 1.72], [5.13, 12.4, 8.48], [10.55, 13.2, 8.16], [0.5, 4.34, 0.43], [11.38, 11.18, 8.98], [11.23, 6.04, 7.37], [5.54, 11.34, 2.0], [1.69, 11.28, 8.24], [4.09, 5.71, 5.31], [12.79, 10.58, 2.08], [11.32, 4.09, 10.64], [14.07, 9.27, 10.69], [14.25, 2.75, 8.82], [1.93, 8.64, 5.86], [1.26, 6.0, 1.93], [5.95, 3.13, 12.4], [2.43, 3.26, 3.25], [7.96, 2.3, 11.49], [7.46, 9.76, 9.8], [2.8, 8.0, 0.12], [7.12, 0.51, 10.19], [1.14, 7.53, 9.92], [13.89, 13.16, 10.22], [3.2, 10.16, 13.4], [6.05, 3.94, 8.63], [3.47, 2.39, 14.1], [2.4, 13.88, 4.78], [0.17, 1.9, 12.34], [9.22, 6.77, 2.94], [13.44, 14.07, 2.97], [8.3, 12.6, 7.78], [10.76, 11.14, 11.25], [7.83, 5.8, 13.78], [8.58, 12.36, 0.73], [5.66, 13.68, 13.2], [12.16, 3.48, 3.4], [10.53, 0.36, 11.99], [5.96, 4.84, 2.5], [10.04, 1.29, 1.14], [0.09, 11.74, 6.59], [8.25, 4.33, 5.23], [13.67, 12.86, 13.72], [11.54, 5.65, 0.08], [5.55, 0.71, 2.65], [3.81, 10.98, 7.19], [13.78, 6.86, 3.24], [3.4, 1.23, 9.99], [2.81, 4.67, 10.86], [9.72, 9.23, 14.25], [9.0, 9.33, 6.01], [4.88, 7.28, 9.49], [3.2, 8.76, 10.28], [1.99, 10.4, 3.05], [1.52, 3.22, 7.1], [13.75, 14.0, 6.76], [13.64, 8.7, 12.95], [9.08, 6.13, 8.24], [11.38, 9.27, 5.7]]}}, "density": {"method": "The volume that VASP's r²SCAN+rVV10 gave after the learned potential's quench.", "known_error": "It was about 4% under the measured density in 32 chalcogenide glasses and films.", "g_per_cm3": 4.32}, "thermal_conductivity": {"method": "Calculated by the harmonic theory of Allen and Feldman, in r²SCAN+rVV10 without spin, by our plane-wave PAW DFT code. That relaxed the cell's atoms again at its volume, to 0.003 eV/Å, and found its force constants by perturbation theory, at 300 eV and Γ. They were interpolated to 4×4×4 wavevectors, with the long-ranged forces of the Born charges. A mode's diffusivity sums its couplings to the others by the heat flux, and we gave that sum's delta function a Gaussian's standard deviation of 0.38 meV, which is four spacings of the lower half of the modes. The modes have Bose–Einstein statistics, and the structure is frozen at every temperature. Anharmonicity, the long free paths of sound waves, any electrons' heat and a film's interfaces are left out.", "known_error": "It usually reads low, and it failed its check on changes. For about 35 chalcogenide glasses and films at room temperature, it gave a median of about 0.75 of the measured value, and 0.6 to 1.15 for eight in ten. Most bulk selenides read about 0.7, as did Ge₂Sb₂Te₅, the best-measured film, while one laboratory's films and two Te-rich glasses mostly read high. It followed the changes among bulk Ge–Ga–Se glasses, but among like tellurides it did worse than assuming none. Other temperatures are unchecked, and many such glasses soften or crystallise below 600 K.", "at_300_k_w_per_m_k": 0.131, "along_x_y_and_z_at_300_k_w_per_m_k": [0.135, 0.124, 0.135], "by_temperature_w_per_m_k": {"100 K": 0.119, "150 K": 0.126, "200 K": 0.129, "250 K": 0.131, "300 K": 0.131, "400 K": 0.132, "500 K": 0.133, "600 K": 0.133}}, "dielectric_response": {"method": "Perturbation theory in r²SCAN+rVV10 by our DFT code, on one shifted k-point, with the ions' part from the harmonic modes at Γ. One soft mode can dominate that part in a cell.", "known_error": "These weren't checked against measurements, and defect levels in a quenched cell's gap can inflate them. In 99 chalcogenide cells the electronic constant was a median 6% above that of a method in VASP, and the static one 9%.", "electronic_dielectric_constant": 7.17, "static_dielectric_constant": 8.78, "mean_born_charges_e": {"As": 1.57, "Ge": 2.49, "Se": -0.57}}, "run_times": ["r²SCAN+rVV10 relaxation, perturbation theory with a field and Allen–Feldman sums in our DFT code (97 atoms): 1,092 s on 16 vCPUs (AMD EPYC)."]}